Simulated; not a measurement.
{"formula": "Ca3Al3SbSi2O14", "space_group": "P321", "property": "electric field gradients and quadrupole couplings", "method": {"name": "r²SCAN", "program": "dft", "known_error": "In our tests on 74 crystals, 83 quadrupole couplings of various elements lay typically 10% from the measured ones, and within 25% four times in five, though small ones can be far off."}, "notes": ["The gradients are for atoms at rest. Vzz is the tensor's principal value of largest size. A coupling is the size of eQVzz/h, for the isotope's tabulated quadrupole moment Q (Stone, IAEA, INDC(NDS)-0833, 2021). A site's number counts its element's sites in the structure's order.", "Spin–orbit coupling is left out, which can move the gradients at and beside Sb. In our tests it moved some heavy elements' by next to nothing, and Bi's in Bi₂Se₃ by over half.", "The remaining notes are on the crystal's structure and ground state.", "The gap in r²SCAN is typically 20 to 30% too narrow, by our tests."], "structure": {"cell": {"a": 8.019, "c": 4.92}, "sites": [["Ca", "3e", 0.4254, 0, 0], ["Al", "3f", 0.7441, 0, 0.5], ["Sb", "1a", 0, 0, 0], ["Si", "2d", "1/3", "2/3", 0.4586], ["O", "2d", "1/3", "2/3", 0.7836], ["O", "6g", 0.0928, 0.227, 0.7608], ["O", "6g", 0.1562, 0.6849, 0.323]], "relaxed_in": "r²SCAN", "starting_structure": "a calculated one from the Materials Cloud three-dimensional crystals database, as copied in the data set Massive Atomic Diversity"}, "values": {"sites": {"Ca": {"Vzz_1e21_V_per_m2": -1.61, "asymmetry": 0.5, "isotope": "43Ca", "quadrupole_coupling_size_MHz": 1.59, "highest_NQR_line_MHz": 0.331}, "Al": {"Vzz_1e21_V_per_m2": -2.1, "asymmetry": 0.15, "isotope": "27Al", "quadrupole_coupling_size_MHz": 7.45, "highest_NQR_line_MHz": 2.22}, "Sb": {"Vzz_1e21_V_per_m2": -3.83, "asymmetry": 0.0, "Vzz_axis": "along c", "isotope": "121Sb", "quadrupole_coupling_size_MHz": 50.3, "highest_NQR_line_MHz": 15.1}, "Si": {"Vzz_1e21_V_per_m2": -2.57, "asymmetry": 0.0}, "O1": {"Vzz_1e21_V_per_m2": 3.44, "asymmetry": 0.0, "isotope": "17O", "quadrupole_coupling_size_MHz": 2.13, "highest_NQR_line_MHz": 0.639}, "O2": {"Vzz_1e21_V_per_m2": 7.03, "asymmetry": 0.55, "isotope": "17O", "quadrupole_coupling_size_MHz": 4.35, "highest_NQR_line_MHz": 1.24}, "O3": {"Vzz_1e21_V_per_m2": 4.58, "asymmetry": 0.37, "isotope": "17O", "quadrupole_coupling_size_MHz": 2.84, "highest_NQR_line_MHz": 0.83}}}, "ground_state": {"method": "r²SCAN", "program": "dft", "energy_above_hull_meV_per_atom": 2, "magnetic_order": "none"}, "notes_on_the_results": {"notes": ["By Löwdin's projections, Sb's p orbital along the axis of Vzz holds 0.59 electrons, and the two across it 0.58 each on average. These counts move charge from anions to cations, so they compare only between sites with like neighbours, and to about 0.03 electron. So small an imbalance says little about the gradient."]}, "run_times": {"this_property": ["r²SCAN single point with electric field gradients (23 atoms, 180 k-points): 28 s on 4 vCPUs (AMD EPYC).", "r²SCAN single point (23 atoms, 180 k-points): 43 s on 4 vCPUs (AMD EPYC).", "Together these used 4.7 vCPU-minutes."]}}